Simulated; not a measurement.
{"formula": "La2TiPd3As4", "space_group": "P-4m2", "property": "magnetic ground state among collinear orders", "method": {"name": "r²SCAN", "program": "dft", "known_error": "On metals with no moment on V to Ni or in an f shell in our tests, it told rightly whether a magnet has a net moment or is an antiferromagnet in 4 of 7, gave moments to 7 of 18 that have no magnetic order, and made weak magnets' moments several times too large. Its competing phases and elements may have used any of our builds. Put on one zero, their energies agreed within 0.13 meV per atom in nine of ten, but about one magnetic run in fifty ended in another state."}, "notes": ["The moments are spins alone, and a site's is that within a sphere whose radius is about 0.4 of its atom's shortest bond.", "A label such as As3 counts that element's sites, in the structure's order.", "The polarisation is averaged over about 0.1 eV.", "r²SCAN can give a metal moments that are too large, or that the real one lacks, and can choose the wrong order."], "caution": "Some of these results are doubtful; see the notes after them.", "values": {"magnetic_order": "ferromagnetic", "kind_of_order_is_decided_in_this_method": false, "net_moment_μB_per_formula_unit": 1.24, "magnetisation_T": 0.072, "site_moments_μB": {"La": 0.05, "Ti": 0.89, "As3": -0.04}, "spin_polarisation_at_fermi_level_percent": 50, "list_of_orders": [{"order": "parallel spins", "energy_meV_per_magnetic_atom": 0}, {"order": "spins opposed in none of the Ti–Ti pairs at 4.42 Å and all at 10.29 Å", "energy_meV_per_magnetic_atom": 2.1}, {"order": "spins opposed in 1/4 of the Ti–Ti pairs at 4.42 Å and none at 10.29 Å", "energy_meV_per_magnetic_atom": 27}, {"order": "spins opposed in half of the Ti–Ti pairs at 4.42 Å and all at 10.29 Å", "energy_meV_per_magnetic_atom": 49}, {"order": "spins opposed in all of the Ti–Ti pairs at 4.42 Å and none at 10.29 Å (0.3 μB on Ti)", "energy_meV_per_magnetic_atom": 99}]}, "structure": {"cell": {"a": 4.416, "c": 10.293}, "sites": [["La", "2g", 0, 0.5, 0.2679], ["Ti", "1a", 0, 0, 0], ["Pd", "1b", 0.5, 0.5, 0], ["Pd", "2g", 0, 0.5, 0.6198], ["As", "1c", 0.5, 0.5, 0.5], ["As", "1d", 0, 0, 0.5], ["As", "2g", 0, 0.5, 0.865]], "relaxed_in": "r²SCAN", "starting_structure": "a calculated one from the Alexandria database"}, "ground_state": {"method": "r²SCAN", "program": "dft", "energy_above_hull_meV_per_atom": 111}, "notes_on_the_results": {"notes": ["By their coarse meshes of k-points, the list's energies can be several meV off.", "The magnetic order is undecided, since the lowest states are too close to rank with confidence. One of them has opposed spins and no net moment, and the values are for another.", "This is the lowest state found from eight collinear starts. The list's distances and energies, per Ti, are from rougher runs with fewer k-points, on the structure relaxed from parallel spins. With the full k-points, and relaxed only where that promised a gain, the best other state lies 3.1 meV per Ti higher. The list leaves out further states, from +50 up."]}}